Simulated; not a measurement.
{"formula": "CaCo2N2", "space_group": "I4/mcm", "property": "relaxed structure and formation energy", "method": {"name": "r²SCAN", "program": "dft", "known_error": "On compounds other than oxides and halides in our tests, it missed measured formation enthalpies by 0.06 eV per atom and volumes by 1.6% on average. Its competing phases and elements may have used any of our builds. Put on one zero, their energies agreed within 0.13 meV per atom in nine of ten, but about one magnetic run in fifty ended in another state."}, "notes": ["A learned potential took the relaxation's first steps, and DFT finished it. No distortion of lower symmetry was looked for, except any that an order of spins or orbitals brings, so the crystal may be unstable against one.", "The hull is built from a list of measured and predicted phases of these elements, in the same method. Most of those were relaxed by a learned potential and then loosely by DFT, which in a few left the potential's cell as it was.", "In our tests the cohesive energies of 22 transition metals missed by 0.4 eV per atom on average, and a compound carries its elements' errors in proportion.", "The states at the Fermi level are averaged over about 0.1 eV.", "The formation energy is relative to fcc Ca, ferromagnetic fcc Co (lower in r²SCAN than its usual form) and N₂ molecules.", "Our list of phases has no other structure of this formula, so none was compared.", "r²SCAN puts the magnetic metals Cr, Fe and Co too low in energy beside many of their compounds, so this crystal's energy above the hull may be too high."], "caution": "Some of these results are doubtful; see the notes after them.", "values": {"formation_energy_eV_per_atom": -0.299, "energy_above_hull_meV_per_atom": 129, "cohesive_energy_eV_per_atom": 4.52, "band_gap_eV": 0.0, "states_at_fermi_level_per_eV_per_atom": 0.18, "unenhanced_sommerfeld_coefficient_mJ_per_K2_per_mol_of_atoms": 0.43, "density_g_per_cm3": 4.51, "volume_Å3_per_atom": 13.71, "magnetic_order": "none", "dimensions_of_bonding": 3, "is_polar": false, "nearest_neighbours_Å": {"Co–N": 1.71, "Ca–N": 2.95}, "neighbours": {"Ca": "8 N at 2.95 Å and 8 Co at 3.02 Å", "Co": "3 N (1 at 1.71 and 2 at 1.78 Å), 1 Co at 2.25 Å and 4 Ca at 3.02 Å [CoN₃ trigonal plane]", "N": "3 Co (1 at 1.71 and 2 at 1.78 Å) and 4 Ca at 2.95 Å"}, "shortest_distances_of_other_pairs_Å": {"Ca–Ca": 3.85}, "lowest_mixture_of_other_formulas": [{"formula": "CaCoN", "space_group": "P4_2/mmc", "share_of_atoms": 0.6, "formation_energy_eV_per_atom": -0.709, "structure_is_by_analogy": true}, {"formula": "N2", "space_group": "Pa-3", "share_of_atoms": 0.2, "formation_energy_eV_per_atom": -0.016, "structure_is_from": "the Materials Project"}, {"formula": "Co", "share_of_atoms": 0.2}], "energy_above_that_mixture_meV_per_atom": 129}, "structure": {"cell": {"a": 5.97, "c": 7.693}, "sites": [["Ca", "4a", 0, 0, 0.25], ["Co", "8h", 0.1331, 0.6331, 0], ["N", "8h", 0.3362, 0.8362, 0]], "relaxed_in": "r²SCAN", "before_relaxation": {"source": "a calculated one from the Open Quantum Materials Database", "space_group": "I4/mcm", "cell": {"a": 6.014, "c": 7.476}, "sites": [["Ca", "4a", 0, 0, 0.25], ["Co", "8h", 0.1328, 0.6328, 0], ["N", "8h", 0.3357, 0.8357, 0]]}}, "notes_on_the_results": {"notes": ["Through its 8 N, Ca shares faces with 2 Ca, edges with 4 Ca and 8 Co, and corners with 8 Ca and 8 Co. Through its 3 N, Co shares edges with 4 Ca and 1 Co, and corners with 4 Ca and 4 Co (Co–N–Co 141°).", "The relaxed crystal is itself among the listed phases, one built by analogy with a form of BaCo₂N₂.", "No lower state came from starting with parallel or opposed spins.", "It has no gap, as the valence and conduction bands overlap, by at least 0.25 eV.", "Its bands, in r²SCAN, touch or overlap only slightly, and that functional can close a real gap."]}, "run_times": {"relaxation_and_ground_state": ["The learned potential PET-OMat, first guess at the structure, which DFT may not use (10 atoms): 9 s on 4 vCPUs (AMD EPYC).", "r²SCAN single point, 10 runs (10 atoms): from 8 s (75 k-points, spin-polarised) to 30 s (7×7×7 k-mesh, spin-polarised, light settings) on 4 vCPUs (AMD EPYC), summing to 2.5 min.", "r²SCAN single point, 7 runs (spin-polarised, light settings): from 9 s (20 atoms, 150 k-points) to 21 s (20 atoms, 192 k-points) on 16 vCPUs (AMD EPYC), summing to 93 s.", "r²SCAN relaxation, 4 runs (10 atoms): from 8 s (7×7×7 k-mesh, 6 steps) to 36 s (7×7×7 k-mesh, spin-polarised, 8 steps) on 16 vCPUs, summing to 85 s.", "r²SCAN single point with band energies, 2 runs (10 atoms, 7×7×7 k-mesh): 9 s (bands at 150 k-points) and 12 s (bands at 487 k-points) on 16 vCPUs (AMD EPYC).", "r²SCAN single point with band energies, 2 runs (10 atoms, 7×7×7 k-mesh): 11 s (bands at 22 k-points) and 13 s (bands at 36 k-points) on 4 vCPUs (AMD EPYC).", "Together these used 65 vCPU-minutes."]}}